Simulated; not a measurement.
{"formula": "C8H12B2N4O5", "space_group": "P2_12_12", "property": "spin–orbit splittings at the band edges", "method": {"name": "r²SCAN with spin–orbit coupling", "program": "dft", "known_error": "In our tests on 11 semiconductors with no atom heavier than tellurium, r²SCAN's split-off energies were typically 5% under the measured ones (in Carrier and Wei, arXiv:cond-mat/0403409), while its gaps are usually too narrow, and its spin splittings have had only one test against measurement (Sakano et al., arXiv:1205.3005)."}, "notes": ["The bands, and so the gap, were made self-consistent with spin–orbit coupling, with no atom moved.", "Coordinates of k are in the reciprocal axes of the conventional cell.", "The remaining notes are on the crystal's structure and ground state.", "In a crystal of molecules, the gap in r²SCAN+rVV10 was typically 35 to 45% narrower than by G₀W₀ in our tests."], "caution": "The crystal's structure or ground state is in some doubt; see the notes after the results.", "structure": {"cell": {"a": 7.607, "b": 20.388, "c": 3.528}, "sites": [["C", "4c", 0.0342, 0.3655, 0.2247], ["C", "4c", 0.1099, 0.3041, 0.1735], ["C", "4c", 0.1455, 0.412, 0.389], ["C", "4c", 0.1284, 0.8393, 0.5892], ["H", "4c", -0.0078, 0.8295, 0.5187], ["H", "4c", 0.0356, 0.2637, 0.0518], ["H", "4c", 0.0571, 0.967, 0.3131], ["H", "4c", 0.1004, 0.4615, 0.445], ["H", "4c", 0.1749, 0.0404, -0.0545], ["H", "4c", 0.2137, 0.7032, 0.8471], ["B", "4c", 0.1583, 0.6163, 1.094], ["O", "2a", 0, 0, 0.1491], ["O", "4c", 0.2123, 0.5546, 0.168], ["O", "4c", 0.2376, 0.1596, 0.0969], ["N", "4c", 0.1872, 0.8996, 0.521], ["N", "4c", 0.2234, 0.7903, 0.734]], "relaxed_in": "r²SCAN+rVV10", "starting_structure": "a measured one from the Crystallography Open Database"}, "values": {"r²SCAN_gap_without_the_coupling_eV": 3.63, "r²SCAN_gap_with_the_coupling_eV": 3.63, "valence_top_at": "Γ", "conduction_bottom_at": "zone-boundary point k = (0, 0, 0.5)", "valence_spin_splitting_meV": 0, "valence_spin_splitting_coefficient_α_eV_Å": "under 0.05", "conduction_spin_splitting_meV": 0, "conduction_spin_splitting_coefficient_α_eV_Å": "under 0.05"}, "ground_state": {"method": "r²SCAN+rVV10", "program": "dft", "energy_above_hull_meV_per_atom": 228, "magnetic_order": "none"}, "notes_on_the_results": {"notes": ["Without the coupling, neither edge is a threefold level that lies clear of the other bands, so no split-off energy is given.", "Spins at the valence edge: the band's two branches lie within 1 meV of each other. Near Γ they have no splitting that is linear in k, or one with a coefficient under 0.05 eV Å.", "Spins at the conduction edge: the band's two branches lie within 1 meV of each other. Near the zone-boundary point k = (0, 0, 0.5) they have no splitting that is linear in k, or one with a coefficient under 0.05 eV Å.", "The remaining notes are on the crystal's structure and ground state.", "The crystal's relaxation moved far from the starting structure.", "Its volume ends 7% smaller than in the measured structure from which it began. The calculation leaves out thermal and zero-point expansion."]}, "run_times": {"this_property": ["r²SCAN single point (62 atoms, 20 k-points): 42 s on 4 vCPUs (Intel Xeon).", "r²SCAN single point (62 atoms, 72 k-points): 34 s on 16 vCPUs (Intel Xeon).", "r²SCAN single point with band energies, 2 runs (62 atoms, 20 k-points): 21 s (bands at 13 k-points) and 32 s (bands at 64 k-points) on 16 vCPUs (Intel Xeon).", "r²SCAN+SOC single point with band energies (62 atoms, 20 k-points, with a search for the band edges over many further k-points): 2.4 min on 16 vCPUs (Intel Xeon).", "Together these used 64 vCPU-minutes."]}}